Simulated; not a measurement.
{"material": "amorphous Al₁O₀.₃₃N₀.₇₈ on Si", "family": "amorphous insulators on silicon, germanium and other cubic channels", "design": {"channel": "Si", "host": "Al", "guest": null, "share": 0.3, "nitrogen": 0.7}, "what": "one periodic stack of amorphous Al₁O₀.₃₃N₀.₇₈ and Si(001), with two interfaces", "formula": "Al74N66O28Si88", "method": "A stack is periodic, with two abrupt interfaces on Si(001), and has no native oxide, interlayer, hydrogen or fixed charge. The insulator has just enough extra anions to take the electrons of the faces' cut bonds. The insulator was melted and quenched between the faces by the learned potential PET-MAD, with every mass set to 25 u, under restraints that keep the channel whole, its back bonds free of anions, the anions apart and the film unpolarised. Then r²SCAN relaxed it for up to about eight steps at one k-point, with the channel's inner planes held, and lined up the two sides by the potentials at their atoms. The insulator's edges are medians over 6 cells of the glass alone, which PET-MAD quenched and r²SCAN relaxed. They are from PBE0 with 1/ε∞ of exact exchange, in one snapshot of PET-MAD's zero-point and 300 K vibrations. The channel's edges are HSE06's at r²SCAN's lattice, with the valence edge raised as spin–orbit coupling raises r²SCAN's. The code is our DFT code, but for the channel's lattice and spin–orbit shift and the glass's ε∞, which are VASP's.", "check_against_measurements": {"summary": "This method failed its check, against internal photoemission from one group on 12 channels and photoemission from seven groups on silicon. Between channels, a change in the insulator's conduction edge over the channel's valence edge was 0.68 eV off (root mean square), where 0.5 was allowed and predicting no change gives 0.70. A change of insulator was 0.69 eV off for electrons, against 0.64, and 0.87 for holes, against 0.92. Without silica, both were about twice as far off as predicting no change. Against internal photoemission, the conduction edges of insulators other than silica lay 0.5 eV too low on silicon, on average, and 0.5 eV too high on germanium. Barriers for holes were 0.7 eV too high on average, and Al₂O₃'s and HfO₂'s on silicon 0.9 to 2.3 eV too high. Nine of the alloy channels weren't compared, SiGe among them. The channel's gap, which the barrier for electrons subtracts, is unchecked, as are the density, the permittivity and the bonds.", "properties": {}}, "caveats": ["The potential feels no long-range field, and it sets where the ions near the interface end up, and so the interface's dipole. Melting eight pairs again in r²SCAN moved their mean barriers by up to 0.7 eV, and the standard errors leave that out.", "A stack has a gap if r²SCAN gives it over 0.3 eV at its one k-point. The others are averaged in, and the mean is unsound if they are the majority.", "By our own rule, a cell is partly crystallised if its cations' strongest Bragg peak is over half a perfect crystal's. Glassy ones have 0.15 to 0.4 of it, and some lie between.", "The hybrid's gaps of these glasses can miss those of real films by about 2 eV either way. Silica's is 9.9 eV against a measured 8.9 (Afanas'ev and Stesmans, 2000)."], "why_null": "On silicon, melts by this potential put the conduction edges of Al₂O₃, AlN and ZrO₂ 0.9 to 1.7 eV below those from internal photoemission, so such melts' barriers are left null where the cations are mostly Al or mostly Zr.", "against_photoemission": "This very pair wasn't compared. In the check's AlN on Si, the insulator's conduction edge over the channel's valence edge is 1.70 eV below one group's measured value, and the barrier for holes is 0.53 eV below what follows from that group's gap of the insulator. Nitrogen moves the valence edge, and this design may miss by another amount.", "this_stack": {"electron_barrier_ev": null, "hole_barrier_ev": null, "r2scan_gap_at_one_k_point_ev": 1.175}, "mean_of_all_stacks": {"electron_barrier_ev": null, "hole_barrier_ev": null, "percent_with_a_gap": 60.0}, "partly_crystallised": false, "strongest_bragg_peak_of_the_cations": 0.16, "mean_atom_of_the_channel_faces": {"bonds_to_insulator_anions": 2.0, "bonds_to_insulator_cations": 0.375, "bonds_along_the_face": 0.0, "share_with_under_four_bonds": 0.0}, "largest_force_left_ev_angstrom": 0.076, "quench_ps": 13.8, "structure_from_learned_potential": {"lattice_angstrom": [[10.88, 0.0, 0.0], [0.0, 10.88, 0.0], [0.0, 0.0, 32.069]], "sites_fractional": [["Si", 0.0174, 0.013, 0.421], ["Si", 0.216, 0.2428, 0.4264], ["Si", 0.0382, 0.5151, 0.4215], ["Si", 0.2326, 0.74, 0.4225], ["Si", 0.5299, 0.0323, 0.4245], ["Si", 0.7278, 0.2518, 0.4257], ["Si", 0.5306, 0.5299, 0.4299], ["Si", 0.7419, 0.7387, 0.4268], ["Si", 0.1285, 0.3747, 0.3766], ["Si", 0.3705, 0.1311, 0.3864], ["Si", 0.1277, 0.8768, 0.3789], ["Si", 0.3811, 0.6278, 0.3852], ["Si", 0.6201, 0.3842, 0.382], ["Si", 0.8713, 0.1323, 0.3846], ["Si", 0.6327, 0.8811, 0.384], ["Si", 0.8805, 0.6235, 0.385], ["Si", 0.997, 0.2493, 0.3388], ["Si", 0.2548, 0.0051, 0.3398], ["Si", 0.9977, 0.7499, 0.3396], ["Si", 0.2597, 0.5037, 0.3393], ["Si", 0.4961, 0.2534, 0.3409], ["Si", 0.7538, 0.0038, 0.3401], ["Si", 0.5033, 0.7532, 0.3414], ["Si", 0.7523, 0.503, 0.3404], ["Si", 0.125, 0.125, 0.2968], ["Si", 0.375, 0.375, 0.2968], ["Si", 0.125, 0.625, 0.2968], ["Si", 0.375, 0.875, 0.2968], ["Si", 0.625, 0.125, 0.2968], ["Si", 0.875, 0.375, 0.2968], ["Si", 0.625, 0.625, 0.2968], ["Si", 0.875, 0.875, 0.2968], ["Si", 0.0, 0.0, 0.2544], ["Si", 0.25, 0.25, 0.2544], ["Si", 0.0, 0.5, 0.2544], ["Si", 0.25, 0.75, 0.2544], ["Si", 0.5, 0.0, 0.2544], ["Si", 0.75, 0.25, 0.2544], ["Si", 0.5, 0.5, 0.2544], ["Si", 0.75, 0.75, 0.2544], ["Si", 0.125, 0.375, 0.212], ["Si", 0.375, 0.125, 0.212], ["Si", 0.125, 0.875, 0.212], ["Si", 0.375, 0.625, 0.212], ["Si", 0.625, 0.375, 0.212], ["Si", 0.875, 0.125, 0.212], ["Si", 0.625, 0.875, 0.212], ["Si", 0.875, 0.625, 0.212], ["Si", 0.0, 0.25, 0.1696], ["Si", 0.25, 0.0, 0.1696], ["Si", 0.0, 0.75, 0.1696], ["Si", 0.25, 0.5, 0.1696], ["Si", 0.5, 0.25, 0.1696], ["Si", 0.75, 0.0, 0.1696], ["Si", 0.5, 0.75, 0.1696], ["Si", 0.75, 0.5, 0.1696], ["Si", 0.125, 0.125, 0.1272], ["Si", 0.375, 0.375, 0.1272], ["Si", 0.125, 0.625, 0.1272], ["Si", 0.375, 0.875, 0.1272], ["Si", 0.625, 0.125, 0.1272], ["Si", 0.875, 0.375, 0.1272], ["Si", 0.625, 0.625, 0.1272], ["Si", 0.875, 0.875, 0.1272], ["Si", 0.9988, 0.9972, 0.083], ["Si", 0.2523, 0.2525, 0.0813], ["Si", 0.0047, 0.4975, 0.0806], ["Si", 0.2548, 0.7423, 0.0871], ["Si", 0.4987, 0.0035, 0.0856], ["Si", 0.7592, 0.2412, 0.0844], ["Si", 0.5, 0.4944, 0.0824], ["Si", 0.7552, 0.7462, 0.0851], ["Si", 0.1189, 0.3603, 0.0337], ["Si", 0.3916, 0.1352, 0.0396], ["Si", 0.1323, 0.8646, 0.0455], ["Si", 0.3544, 0.608, 0.0411], ["Si", 0.6423, 0.3735, 0.0425], ["Si", 0.8665, 0.1055, 0.0372], ["Si", 0.6213, 0.8683, 0.0475], ["Si", 0.8818, 0.6351, 0.0384], ["Si", 0.9666, 0.246, 0.9907], ["Si", 0.2705, 0.9834, 0.0079], ["Si", 0.0323, 0.7409, 0.9934], ["Si", 0.2157, 0.509, 0.9875], ["Si", 0.5635, 0.2262, 0.997], ["Si", 0.7196, 0.9763, 0.9945], ["Si", 0.4822, 0.7504, 0.0096], ["Si", 0.7806, 0.4832, 0.9984], ["N", 0.3504, 0.9669, 0.8473], ["N", 0.1291, 0.6299, 0.4387], ["O", 0.0484, 0.8348, 0.9504], ["N", 0.9509, 0.1918, 0.5216], ["O", 0.9154, 0.4731, 0.7421], ["Al", 0.5996, 0.6964, 0.6289], ["Al", 0.8463, 0.571, 0.6424], ["Al", 0.0057, 0.5993, 0.7274], ["N", 0.2184, 0.343, 0.564], ["Al", 0.2429, 0.0385, 0.8057], ["Al", 0.1541, 0.4215, 0.5091], ["Al", 0.8237, 0.1051, 0.5517], ["N", 0.0887, 0.7167, 0.7646], ["O", 0.6624, 0.5804, 0.8215], ["N", 0.5549, 0.9339, 0.7848], ["N", 0.1872, 0.8185, 0.681], ["N", 0.9004, 0.6875, 0.6902], ["Al", 0.7871, 0.6928, 0.834], ["Al", 0.6584, 0.6965, 0.5021], ["N", 0.9894, 0.4312, 0.5398], ["Al", 0.1438, 0.7281, 0.918], ["Al", 0.8196, 0.8337, 0.5988], ["Al", 0.9191, 0.8499, 0.5079], ["Al", 0.5409, 0.6177, 0.7154], ["N", 0.3064, 0.9618, 0.7581], ["N", 0.4034, 0.7254, 0.7274], ["N", 0.1712, 0.6081, 0.6106], ["O", 0.9865, 0.4247, 0.8977], ["Al", 0.6334, 0.5102, 0.5723], ["Al", 0.2252, 0.7071, 0.7239], ["N", 0.9115, 0.9225, 0.6422], ["Al", 0.0465, 0.2842, 0.5669], ["N", 0.3179, 0.4763, 0.9495], ["Al", 0.6544, 0.0813, 0.6992], ["N", 0.494, 0.0005, 0.6842], ["Al", 0.7699, 0.9178, 0.9011], ["Al", 0.4983, 0.822, 0.5735], ["Al", 0.5036, 0.5571, 0.8385], ["N", 0.6295, 0.0938, 0.9768], ["N", 0.8901, 0.9465, 0.5561], ["N", 0.934, 0.4235, 0.6445], ["Al", 0.3942, 0.3308, 0.4938], ["N", 0.7537, 0.2897, 0.8876], ["O", 0.372, 0.8637, 0.9942], ["Al", 0.0627, 0.0899, 0.4978], ["N", 0.7534, 0.8719, 0.9564], ["N", 0.4499, 0.5039, 0.5773], ["N", 0.9085, 0.5704, 0.8232], ["N", 0.0137, 0.7121, 0.5225], ["O", 0.6246, 0.143, 0.4385], ["Al", 0.7345, 0.9474, 0.7792], ["N", 0.3148, 0.7402, 0.9131], ["O", 0.6882, 0.619, 0.7427], ["N", 0.1578, 0.562, 0.7013], ["Al", 0.4148, 0.3602, 0.924], ["N", 0.641, 0.0253, 0.8806], ["N", 0.6127, 0.7403, 0.682], ["N", 0.7699, 0.3334, 0.4679], ["Al", 0.0506, 0.9259, 0.8586], ["Al", 0.3054, 0.7872, 0.8564], ["O", 0.7812, 0.7953, 0.4775], ["O", 0.4364, 0.214, 0.5288], ["Al", 0.9028, 0.5813, 0.5456], ["Al", 0.995, 0.869, 0.7732], ["O", 0.9768, 0.2624, 0.8411], ["N", 0.4985, 0.7277, 0.5191], ["N", 0.12, 0.7599, 0.8594], ["Al", 0.0071, 0.8233, 0.6788], ["N", 0.5279, 0.7161, 0.957], ["O", 0.7846, 0.2014, 0.5976], ["N", 0.2949, 0.3445, 0.7437], ["Al", 0.1599, 0.6826, 0.4937], ["N", 0.0887, 0.6088, 0.9619], ["N", 0.5014, 0.4579, 0.4807], ["Al", 0.359, 0.2497, 0.5802], ["N", 0.7604, 0.5484, 0.9464], ["Al", 0.9193, 0.2674, 0.8991], ["Al", 0.0545, 0.0192, 0.9374], ["N", 0.0251, 0.1675, 0.6116], ["O", 0.4284, 0.9974, 0.9283], ["Al", 0.0634, 0.72, 0.5809], ["Al", 0.5185, 0.4311, 0.6367], ["N", 0.9011, 0.6735, 0.5967], ["O", 0.1378, 0.474, 0.8185], ["N", 0.1901, 0.3447, 0.6637], ["N", 0.0665, 0.006, 0.808], ["O", 0.6528, 0.1053, 0.5436], ["N", 0.7334, 0.5656, 0.5279], ["Al", 0.3083, 0.0605, 0.896], ["Al", 0.8872, 0.255, 0.639], ["O", 0.9841, 0.9613, 0.47], ["O", 0.0174, 0.236, 0.7498], ["N", 0.3891, 0.2125, 0.8947], ["Al", 0.9895, 0.429, 0.8414], ["Al", 0.269, 0.5079, 0.5774], ["N", 0.5136, 0.4936, 0.8943], ["N", 0.0153, 0.9481, 0.7217], ["Al", 0.4182, 0.6006, 0.9281], ["Al", 0.9631, 0.1479, 0.7995], ["N", 0.665, 0.5322, 0.6276], ["Al", 0.7524, 0.7579, 0.7145], ["Al", 0.6693, 0.4249, 0.4996], ["Al", 0.6589, 0.4073, 0.9162], ["N", 0.5461, 0.1784, 0.7362], ["N", 0.4218, 0.7708, 0.6246], ["N", 0.2657, 0.8021, 0.4701], ["Al", 0.6989, 0.714, 0.9394], ["N", 0.9844, 0.1746, 0.9431], ["Al", 0.77, 0.5122, 0.7784], ["Al", 0.3892, 0.1054, 0.6558], ["Al", 0.0688, 0.6438, 0.8165], ["O", 0.2768, 0.2092, 0.8139], ["N", 0.8943, 0.3844, 0.9807], ["N", 0.6353, 0.6382, 0.4458], ["N", 0.1497, 0.8697, 0.5927], ["Al", 0.1883, 0.9664, 0.7131], ["N", 0.838, 0.8216, 0.7965], ["O", 0.0207, 0.4217, 0.4621], ["O", 0.4905, 0.9832, 0.4724], ["Al", 0.1672, 0.2505, 0.7184], ["Al", 0.6605, 0.2154, 0.7785], ["Al", 0.4172, 0.2555, 0.8411], ["Al", 0.6304, 0.2304, 0.5829], ["N", 0.5527, 0.2989, 0.9496], ["Al", 0.521, 0.9944, 0.838], ["Al", 0.713, 0.1608, 0.8544], ["O", 0.7418, 0.7574, 0.8846], ["Al", 0.55, 0.1175, 0.9249], ["Al", 0.9441, 0.503, 0.9431], ["O", 0.6467, 0.3585, 0.5501], ["Al", 0.4691, 0.8291, 0.6791], ["N", 0.2984, 0.1126, 0.6072], ["O", 0.1107, 0.1272, 0.4423], ["N", 0.7256, 0.3566, 0.7633], ["Al", 0.9156, 0.3411, 0.496], ["Al", 0.012, 0.9871, 0.6006], ["N", 0.2533, 0.5611, 0.5202], ["Al", 0.4174, 0.8442, 0.941], ["N", 0.4096, 0.698, 0.8235], ["Al", 0.2831, 0.4506, 0.6983], ["Al", 0.0958, 0.4855, 0.6501], ["Al", 0.2487, 0.7628, 0.6299], ["N", 0.8172, 0.1816, 0.6883], ["Al", 0.8661, 0.317, 0.7307], ["Al", 0.4239, 0.5762, 0.5224], ["O", 0.5575, 0.1841, 0.8244], ["Al", 0.2597, 0.9873, 0.5696], ["N", 0.4988, 0.262, 0.6198], ["N", 0.2475, 0.3181, 0.4708], ["O", 0.1957, 0.0329, 0.9679], ["O", 0.1788, 0.0559, 0.5294], ["Al", 0.2593, 0.3774, 0.7986], ["Al", 0.5071, 0.0652, 0.523], ["Al", 0.4276, 0.8066, 0.7792], ["N", 0.659, 0.7978, 0.5875], ["N", 0.2308, 0.1153, 0.689], ["N", 0.4119, 0.9455, 0.5468], ["N", 0.4637, 0.4637, 0.6923], ["Al", 0.883, 0.0168, 0.6936], ["O", 0.1519, 0.0124, 0.8924], ["N", 0.7858, 0.1104, 0.801], ["Al", 0.4594, 0.0263, 0.7434], ["N", 0.7464, 0.9462, 0.7201], ["Al", 0.1733, 0.1899, 0.6389], ["Al", 0.4005, 0.8532, 0.4969], ["O", 0.4117, 0.4108, 0.8198], ["O", 0.9237, 0.9645, 0.8908], ["Al", 0.4656, 0.3269, 0.7301]]}, "structure_after_r2scan": {"lattice_angstrom": [[10.88, 0.0, 0.0], [0.0, 10.88, 0.0], [0.0, 0.0, 32.069]], "sites_fractional": [["Si", 0.0141, 0.0126, 0.4205], ["Si", 0.2133, 0.2408, 0.4266], ["Si", 0.0353, 0.5151, 0.4216], ["Si", 0.2292, 0.7407, 0.4228], ["Si", 0.5281, 0.0328, 0.4247], ["Si", 0.7242, 0.2511, 0.4262], ["Si", 0.5262, 0.5295, 0.4297], ["Si", 0.7372, 0.738, 0.4268], ["Si", 0.1261, 0.3737, 0.3771], ["Si", 0.3689, 0.1306, 0.3867], ["Si", 0.1258, 0.8763, 0.379], ["Si", 0.3777, 0.628, 0.3856], ["Si", 0.6185, 0.384, 0.3822], ["Si", 0.8679, 0.1324, 0.385], ["Si", 0.6306, 0.8812, 0.3841], ["Si", 0.8779, 0.6231, 0.3858], ["Si", 0.9959, 0.2483, 0.3388], ["Si", 0.2534, 0.0043, 0.3396], ["Si", 0.9961, 0.7484, 0.3396], ["Si", 0.2579, 0.5024, 0.3393], ["Si", 0.4956, 0.2527, 0.3408], ["Si", 0.7526, 0.003, 0.3399], ["Si", 0.502, 0.7519, 0.3412], ["Si", 0.7512, 0.5028, 0.3403], ["Si", 0.125, 0.125, 0.2968], ["Si", 0.375, 0.375, 0.2968], ["Si", 0.125, 0.625, 0.2968], ["Si", 0.375, 0.875, 0.2968], ["Si", 0.625, 0.125, 0.2968], ["Si", 0.875, 0.375, 0.2968], ["Si", 0.625, 0.625, 0.2968], ["Si", 0.875, 0.875, 0.2968], ["Si", 0.0, 0.0, 0.2544], ["Si", 0.25, 0.25, 0.2544], ["Si", 0.0, 0.5, 0.2544], ["Si", 0.25, 0.75, 0.2544], ["Si", 0.5, 0.0, 0.2544], ["Si", 0.75, 0.25, 0.2544], ["Si", 0.5, 0.5, 0.2544], ["Si", 0.75, 0.75, 0.2544], ["Si", 0.125, 0.375, 0.212], ["Si", 0.375, 0.125, 0.212], ["Si", 0.125, 0.875, 0.212], ["Si", 0.375, 0.625, 0.212], ["Si", 0.625, 0.375, 0.212], ["Si", 0.875, 0.125, 0.212], ["Si", 0.625, 0.875, 0.212], ["Si", 0.875, 0.625, 0.212], ["Si", 0.0, 0.25, 0.1696], ["Si", 0.25, 0.0, 0.1696], ["Si", 0.0, 0.75, 0.1696], ["Si", 0.25, 0.5, 0.1696], ["Si", 0.5, 0.25, 0.1696], ["Si", 0.75, 0.0, 0.1696], ["Si", 0.5, 0.75, 0.1696], ["Si", 0.75, 0.5, 0.1696], ["Si", 0.125, 0.125, 0.1272], ["Si", 0.375, 0.375, 0.1272], ["Si", 0.125, 0.625, 0.1272], ["Si", 0.375, 0.875, 0.1272], ["Si", 0.625, 0.125, 0.1272], ["Si", 0.875, 0.375, 0.1272], ["Si", 0.625, 0.625, 0.1272], ["Si", 0.875, 0.875, 0.1272], ["Si", 0.997, 0.9991, 0.0834], ["Si", 0.2517, 0.2529, 0.0815], ["Si", 0.0042, 0.4983, 0.0809], ["Si", 0.2536, 0.7434, 0.0872], ["Si", 0.4975, 0.0042, 0.0858], ["Si", 0.7577, 0.2425, 0.0842], ["Si", 0.4981, 0.4957, 0.0826], ["Si", 0.7539, 0.7472, 0.0854], ["Si", 0.1183, 0.3621, 0.0338], ["Si", 0.3898, 0.1366, 0.0395], ["Si", 0.1288, 0.8654, 0.0464], ["Si", 0.3527, 0.6096, 0.0408], ["Si", 0.6385, 0.3748, 0.0427], ["Si", 0.8649, 0.1067, 0.0367], ["Si", 0.62, 0.8689, 0.0477], ["Si", 0.8798, 0.6358, 0.0387], ["Si", 0.9666, 0.2486, 0.9914], ["Si", 0.2671, 0.9842, 0.0093], ["Si", 0.0301, 0.7424, 0.994], ["Si", 0.2149, 0.5117, 0.9882], ["Si", 0.5603, 0.2277, 0.9971], ["Si", 0.7168, 0.9779, 0.995], ["Si", 0.4791, 0.7535, 0.0099], ["Si", 0.778, 0.4847, 0.999], ["N", 0.3465, 0.9698, 0.847], ["N", 0.1252, 0.6307, 0.4387], ["O", 0.0453, 0.8367, 0.951], ["N", 0.9457, 0.191, 0.5217], ["O", 0.909, 0.477, 0.7435], ["Al", 0.5919, 0.6965, 0.6288], ["Al", 0.8387, 0.5715, 0.6427], ["Al", 0.999, 0.6019, 0.7277], ["N", 0.2114, 0.3417, 0.5642], ["Al", 0.2384, 0.0407, 0.8055], ["Al", 0.1488, 0.4209, 0.5083], ["Al", 0.8178, 0.1051, 0.5514], ["N", 0.0835, 0.7193, 0.7648], ["O", 0.6593, 0.5828, 0.8216], ["N", 0.5494, 0.9362, 0.7844], ["N", 0.1803, 0.8196, 0.6809], ["N", 0.8939, 0.6895, 0.6904], ["Al", 0.7837, 0.6956, 0.8341], ["Al", 0.6517, 0.6954, 0.5016], ["N", 0.9824, 0.4295, 0.5407], ["Al", 0.1407, 0.7309, 0.9182], ["Al", 0.8132, 0.8332, 0.5984], ["Al", 0.9137, 0.8493, 0.5075], ["Al", 0.5344, 0.6189, 0.7148], ["N", 0.3008, 0.962, 0.7582], ["N", 0.3968, 0.726, 0.7272], ["N", 0.1638, 0.6071, 0.6112], ["O", 0.9831, 0.4271, 0.898], ["Al", 0.6257, 0.5103, 0.5721], ["Al", 0.2186, 0.7085, 0.7236], ["N", 0.9053, 0.9229, 0.642], ["Al", 0.041, 0.2818, 0.5664], ["N", 0.3162, 0.479, 0.9498], ["Al", 0.6474, 0.0818, 0.6984], ["N", 0.4874, 0.0015, 0.684], ["Al", 0.7665, 0.9202, 0.9013], ["Al", 0.4917, 0.8205, 0.5733], ["Al", 0.5003, 0.5603, 0.8386], ["N", 0.6254, 0.0951, 0.9775], ["N", 0.884, 0.9458, 0.5559], ["N", 0.9252, 0.4233, 0.6476], ["Al", 0.3926, 0.3272, 0.4924], ["N", 0.7511, 0.2908, 0.8875], ["O", 0.3699, 0.8665, 0.9947], ["Al", 0.0571, 0.0883, 0.4976], ["N", 0.7507, 0.8737, 0.9566], ["N", 0.4422, 0.5036, 0.5777], ["N", 0.9052, 0.5738, 0.8239], ["N", 0.0065, 0.7109, 0.5228], ["O", 0.6202, 0.1444, 0.4409], ["Al", 0.7293, 0.9493, 0.7787], ["N", 0.3115, 0.7425, 0.9132], ["O", 0.6814, 0.622, 0.7425], ["N", 0.1506, 0.5628, 0.7018], ["Al", 0.4121, 0.3626, 0.9238], ["N", 0.637, 0.0272, 0.8806], ["N", 0.6046, 0.7415, 0.6816], ["N", 0.7657, 0.3339, 0.4685], ["Al", 0.0465, 0.9298, 0.8589], ["Al", 0.3016, 0.7909, 0.8566], ["O", 0.7753, 0.7947, 0.4776], ["O", 0.4311, 0.2117, 0.5286], ["Al", 0.8957, 0.5802, 0.5455], ["Al", 0.9899, 0.8718, 0.7731], ["O", 0.9729, 0.265, 0.8408], ["N", 0.4926, 0.7265, 0.5198], ["N", 0.1162, 0.7635, 0.8596], ["Al", 0.0007, 0.8249, 0.6785], ["N", 0.5246, 0.7193, 0.9574], ["O", 0.7782, 0.2022, 0.5974], ["N", 0.2906, 0.3463, 0.7434], ["Al", 0.1532, 0.6828, 0.4936], ["N", 0.0871, 0.6109, 0.9628], ["N", 0.496, 0.4578, 0.4809], ["Al", 0.3511, 0.2477, 0.5794], ["N", 0.7579, 0.55, 0.9471], ["Al", 0.9167, 0.2695, 0.8993], ["Al", 0.051, 0.0226, 0.9379], ["N", 0.0183, 0.1678, 0.612], ["O", 0.4239, 0.0004, 0.9284], ["Al", 0.0567, 0.7181, 0.5807], ["Al", 0.5096, 0.4313, 0.6359], ["N", 0.8943, 0.6724, 0.597], ["O", 0.1346, 0.4761, 0.8188], ["N", 0.1844, 0.3457, 0.6638], ["N", 0.0623, 0.0088, 0.8079], ["O", 0.6468, 0.1034, 0.5441], ["N", 0.7265, 0.5658, 0.5282], ["Al", 0.3055, 0.0636, 0.8955], ["Al", 0.8801, 0.255, 0.639], ["O", 0.9792, 0.9604, 0.4696], ["O", 0.0119, 0.2392, 0.7491], ["N", 0.3867, 0.215, 0.8944], ["Al", 0.9854, 0.4318, 0.8415], ["Al", 0.2607, 0.507, 0.5771], ["N", 0.5105, 0.4957, 0.8945], ["N", 0.0091, 0.9499, 0.7214], ["Al", 0.416, 0.6037, 0.9283], ["Al", 0.9585, 0.1513, 0.799], ["N", 0.6574, 0.5325, 0.6275], ["Al", 0.7448, 0.7604, 0.7132], ["Al", 0.6638, 0.4255, 0.4993], ["Al", 0.657, 0.4088, 0.9161], ["N", 0.5404, 0.1796, 0.7361], ["N", 0.4142, 0.77, 0.6245], ["N", 0.2603, 0.8018, 0.4709], ["Al", 0.6959, 0.7162, 0.9399], ["N", 0.983, 0.1783, 0.9434], ["Al", 0.7638, 0.5152, 0.7779], ["Al", 0.3854, 0.1078, 0.6548], ["Al", 0.0646, 0.6469, 0.8167], ["O", 0.2734, 0.2111, 0.8138], ["N", 0.8918, 0.3862, 0.9815], ["N", 0.6305, 0.638, 0.4459], ["N", 0.1427, 0.8679, 0.593], ["Al", 0.1827, 0.968, 0.7129], ["N", 0.834, 0.8258, 0.7971], ["O", 0.0177, 0.4242, 0.4632], ["O", 0.4876, 0.981, 0.4725], ["Al", 0.1624, 0.2525, 0.7179], ["Al", 0.656, 0.2176, 0.7779], ["Al", 0.414, 0.2585, 0.8408], ["Al", 0.6236, 0.2303, 0.5825], ["N", 0.5503, 0.3005, 0.9495], ["Al", 0.5171, 0.9973, 0.8375], ["Al", 0.7097, 0.1622, 0.8541], ["O", 0.7385, 0.7594, 0.8849], ["Al", 0.5462, 0.1205, 0.925], ["Al", 0.9417, 0.505, 0.9437], ["O", 0.6395, 0.3588, 0.5501], ["Al", 0.4611, 0.8299, 0.6785], ["N", 0.2913, 0.1116, 0.6073], ["O", 0.1076, 0.1259, 0.4426], ["N", 0.7185, 0.3595, 0.7624], ["Al", 0.9112, 0.3412, 0.496], ["Al", 0.0056, 0.9868, 0.6001], ["N", 0.2459, 0.5613, 0.5206], ["Al", 0.4138, 0.847, 0.941], ["N", 0.4073, 0.7024, 0.824], ["Al", 0.2768, 0.4527, 0.6982], ["Al", 0.0885, 0.4854, 0.6507], ["Al", 0.2414, 0.7624, 0.6298], ["N", 0.8098, 0.1823, 0.6884], ["Al", 0.8593, 0.3222, 0.7292], ["Al", 0.4164, 0.5753, 0.522], ["O", 0.5537, 0.186, 0.8241], ["Al", 0.2534, 0.9854, 0.5698], ["N", 0.491, 0.2602, 0.6199], ["N", 0.2432, 0.3152, 0.4716], ["O", 0.1899, 0.0333, 0.9697], ["O", 0.1698, 0.0537, 0.5306], ["Al", 0.2551, 0.3788, 0.7983], ["Al", 0.5023, 0.063, 0.5228], ["Al", 0.4232, 0.8079, 0.7786], ["N", 0.6516, 0.8008, 0.5887], ["N", 0.2264, 0.1171, 0.6889], ["N", 0.4058, 0.9447, 0.5469], ["N", 0.4572, 0.4647, 0.6921], ["Al", 0.8765, 0.0174, 0.6931], ["O", 0.1495, 0.0135, 0.8932], ["N", 0.781, 0.1132, 0.8005], ["Al", 0.4527, 0.0283, 0.743], ["N", 0.7398, 0.9466, 0.7197], ["Al", 0.1674, 0.1908, 0.6388], ["Al", 0.3958, 0.8523, 0.4967], ["O", 0.4075, 0.4135, 0.8196], ["O", 0.9206, 0.9682, 0.8916], ["Al", 0.4607, 0.3285, 0.7296]]}, "definitions": "The barrier for holes is the channel's valence edge less the insulator's, and that for electrons is the insulator's conduction edge less the channel's. By our own rule, the glass's valence edge passes over one filled level for every 20 anions, which in oxides usually puts it 0.2 to 0.7 eV under the highest, and with nitrogen can put it further. Its conduction edge passes over up to as many empty levels that are spread over fewer than ten atoms.", "run_times": ["r²SCAN and HSE06 on the channel's crystal in our DFT code (8 atoms): 26 s on 16 vCPUs (Intel Xeon).", "melt, quench and vibrations of the glass with PET-MAD, 6 runs (135 atoms): 2,981 to 3,969 s each on 4 vCPUs (AMD EPYC).", "r²SCAN relaxation of the glass in our DFT code, 6 runs (135 atoms): 101 to 313 s each on 16 vCPUs (AMD EPYC, Intel Xeon).", "levels of the glass in our DFT code, once with HSE06 and twice with dielectric-dependent PBE0, 6 runs (135 atoms): 125 to 267 s each on 16 vCPUs (AMD EPYC).", "melt and quench of the insulator on the channel with PET-MAD, 10 runs (256 atoms): 643 to 3,160 s each on 16 vCPUs (AMD EPYC, Intel Xeon).", "r²SCAN relaxation of the stack in our DFT code, 10 runs (256 atoms): 83 to 354 s each on 16 vCPUs (AMD EPYC, Intel Xeon)."]}